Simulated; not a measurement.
{"formula": "AlSb", "space_group": "F-43m", "property": "sound speeds, the Debye temperature, and rough estimates of the thermal conductivity", "method": {"name": "Christoffel's equation for sound, starting from the crystal as relaxed in AM05", "program": "VASP 6.6.1", "run_in": "AM05", "by_quantity": ["Debye temperature, longitudinal speed of sound, transverse speed of sound: AM05, from the elastic constants"], "in_general": "The elastic constants, from strained cells in the ground state's own method, give the speeds and the Debye temperature. Cahill's model gives the conductivity of a glass, and Slack's formula a rough one for the crystal, with no scattering calculated and the anharmonicity guessed from Poisson's ratio. In our test on 51 measured crystals, with r²SCAN's elastic constants, Slack's was typically off by a factor of 2.6, either way. The ground state's own program gives the stresses. Our own scripts fit the elastic constants to them, and apply the published formulas."}, "structure": {"cell": {"a": 6.172}, "sites": [["Al", "4a", 0, 0, 0], ["Sb", "4c", 0.25, 0.25, 0.25]], "relaxed_in": "AM05", "starting_structure": "a measured one from the Crystallography Open Database"}, "values": {"longitudinal_sound_speed_of_a_polycrystal_in_km/s": 4.69, "shear_sound_speed_of_a_polycrystal_in_km/s": 2.66, "Debye_mean_of_the_sound_speeds_in_km/s": 2.94, "highest_sound_speed_in_any_direction_in_km/s": 4.95, "lowest_sound_speed_in_any_direction_in_km/s": 2.23, "acoustic_impedance_of_a_polycrystal_in_MRayl": 19.7, "Debye_temperature_from_the_elastic_constants_in_K": 284, "least_lattice_thermal_conductivity_at_300_K_by_Cahill's_model_in_W/(m_K)": 0.55, "lattice_thermal_conductivity_at_300_K_by_Slack's_formula_in_W/(m_K)": 14.5}, "notes_on_the_results": {"notes": ["Sound, from the elastic constants by VASP's AM05: in a polycrystal 4.69 km/s lengthwise and 2.66 in shear, from a bulk modulus of 52.6 GPa, a shear modulus of 29.8 GPa and a density of 4.20 g/cm³. Its acoustic impedance is 19.7 MRayl.", "The three waves' speeds in km/s are 4.38, 3.00 and 3.00 along a. Over all directions they range from 2.23 to 4.95.", "Debye temperature: 284 K, from a mean speed of 2.94 km/s, which is over the single crystal's directions and weights the slowest waves most.", "Cahill's model gives 0.55 W/(m K) at 300 K for the conductivity that its lattice would have as a glass, which is roughly the least that it could have.", "Slack's formula gives 14 W/(m K) at 300 K, for 2 atoms in the primitive cell and a Grüneisen parameter of 1.56, which is only guessed from Poisson's ratio, 0.26. No scattering of phonons was calculated."]}, "run_times": {"this_calculation": ["The learned potential PET-OMat, finite-difference Hessian to precondition DFT's relaxation, 2 runs (2 atoms): 9 s each on 4 vCPUs (AMD EPYC).", "VASP, AM05 relaxation in a fixed cell for the elastic constants, 2 runs (2 atoms, 7×7×7 k-mesh): 30 s (2 steps) and 37 s (3 steps) on 16 vCPUs (AMD EPYC).", "Together these used 19 vCPU-minutes."]}}